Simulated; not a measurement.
{"formula": "CoGe2", "space_group": "I4/mcm", "property": "relaxed structure and formation energy", "method": {"name": "r²SCAN", "program": "dft", "known_error": "On magnetic metals in our tests, it missed measured formation enthalpies by 0.08 eV per atom and volumes by 2% on average. Its competing phases and elements may have used any of our builds. Put on one zero, their energies agreed within 0.13 meV per atom in nine of ten, but about one magnetic run in fifty ended in another state."}, "notes": ["A learned potential took the relaxation's first steps, and DFT finished it. No distortion of lower symmetry was looked for, except any that an order of spins or orbitals brings, so the crystal may be unstable against one.", "The hull is built from a list of measured and predicted phases of these elements, in the same method. Most of those were relaxed by a learned potential and then loosely by DFT, which in a few left the potential's cell as it was.", "In our tests the cohesive energies of 22 transition metals missed by 0.4 eV per atom on average, and a compound carries its elements' errors in proportion.", "The states at the Fermi level are averaged over about 0.1 eV.", "The formation energy is relative to ferromagnetic fcc Co (lower in r²SCAN than its usual form) and diamond Ge.", "r²SCAN puts the magnetic metals Cr, Fe and Co too low in energy beside many of their compounds, so one that has been made can seem unstable, most of all where that element is among its competing phases. In our tests, the formation energies of CoSb, Co₂P, Zr₂Co, HfCo₂, FeGe, FeSi and Cr₃Si lay about 0.1 to 0.2 eV per atom above measured ones, but those of Pt's alloys with Cr or Fe (CrPt₃, FePt, FePt₃ and Fe₃Pt) lay about as far below."], "caution": "Some of these results are doubtful; see the notes after them.", "values": {"formation_energy_eV_per_atom": 0.061, "energy_above_hull_meV_per_atom": 130, "cohesive_energy_eV_per_atom": 4.1, "band_gap_eV": 0.0, "states_at_fermi_level_per_eV_per_atom": 0.36, "unenhanced_sommerfeld_coefficient_mJ_per_K2_per_mol_of_atoms": 0.85, "density_g_per_cm3": 8.25, "volume_Å3_per_atom": 13.7, "magnetic_order": "antiferromagnetic", "kind_of_order_is_decided_in_this_method": false, "net_moment_μB_per_formula_unit": 0.0, "dimensions_of_bonding": 3, "is_polar": false, "nearest_neighbours_Å": {"Co–Ge": 2.49}, "neighbours": {"Co": "8 Ge at 2.49 Å and 2 Co at 2.52 Å", "Ge": "4 Co at 2.49 Å and 3 Ge (1 at 2.57 and 2 at 2.91 Å)"}, "lowest_mixture_of_other_formulas": [{"formula": "CoGe", "space_group": "Pnma", "share_of_atoms": 0.667, "formation_energy_eV_per_atom": -0.104, "structure_is_by_analogy": true}, {"formula": "Ge", "share_of_atoms": 0.333}], "energy_above_that_mixture_meV_per_atom": 130}, "measured": ["Measured on CoGe2 (phase not stated): band gap 0 eV (metallic, no gap).", "Measured on CoGe2 (face-centered orthorhombic): density 7.5 g/cm³."], "structure": {"cell": {"a": 5.712, "c": 5.04}, "sites": [["Co", "4a", 0, 0, 0.25], ["Ge", "8h", 0.1594, 0.6594, 0]], "relaxed_in": "r²SCAN", "before_relaxation": {"source": "a calculated one from the Alexandria database", "space_group": "I4/mcm", "cell": {"a": 5.772, "c": 5.085}, "sites": [["Co", "4a", 0, 0, 0.25], ["Ge", "8h", 0.1598, 0.6598, 0]]}}, "notes_on_the_results": {"notes": ["Another structure of this formula, one from the Materials Project in space group Cmce, lies 71 meV per atom below the crystal. That structure has a formation energy of −0.010 eV per atom and 14.1 Å³ per atom, and is listed with 12 atoms in its primitive cell. On its own mesh of k-points, that structure's gap is zero in r²SCAN. The Materials Project or the COD lists a sample in that space group.", "The relaxed crystal is itself among the listed phases, one built by analogy with a form of FeGe₂.", "The magnetic order is undecided, since the lowest states are too close to rank with confidence. DFT often gives a metal weak moments that the real one lacks, so this one's may not be real."]}, "run_times": {"relaxation_and_ground_state": ["The learned potential PET-OMat, first guess at the structure, which DFT may not use (6 atoms): 10 s on 4 vCPUs (AMD EPYC).", "r²SCAN single point, 9 runs: from 5 s (6 atoms, 360 k-points, light settings) to 24 s (12 atoms, 180 k-points, spin-polarised, light settings) on 4 vCPUs (AMD EPYC), summing to 1.9 min.", "r²SCAN single point, 2 runs (12 atoms, spin-polarised): 10 s (504 k-points) and 11 s (180 k-points, light settings) on 16 vCPUs (AMD EPYC).", "r²SCAN relaxation, 4 runs: from 8 s (6 atoms, 8×8×8 k-mesh, spin-polarised, 5 steps) to 14 s (12 atoms, 504 k-points, spin-polarised, 4 steps) on 16 vCPUs (AMD EPYC), summing to 39 s.", "r²SCAN single point with band energies (12 atoms, 504 k-points, bands at 138 k-points, spin-polarised): 18 s on 16 vCPUs (AMD EPYC).", "Together these used 29 vCPU-minutes."]}}